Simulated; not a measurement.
{"formula": "Zr5Ir6Zn", "space_group": "Immm", "property": "optical response and colour of a metal", "method": {"name": "r²SCAN", "program": "dft", "known_error": "In our tests on 21 metals, its reflectance near 633 nm missed the measured one by 4 percentage points in the median, but by 19 to 28 in copper, TiN and AuAl₂, and in an earlier test by 38 in VN."}, "notes": ["The spectrum is that of independent particles, without local fields or spin–orbit coupling. The free electrons' damping isn't calculated, but taken as 0.1 eV. The transitions between bands are smeared by 0.1 eV, and their lifetimes, which would smooth peaks and dips, are left out.", "A reflectance is a flat surface's at normal incidence, and the colour is that of its mirror reflection in daylight. They and ε are means over polarisations. The film is free-standing and has that mean ε, and the sunlight is AM1.5G. The sphere is far smaller than the wavelength, and a value for a range is a mean over photon energy. The dip is the lowest clear local minimum from 390 to 750 nm, and its place is only rough.", "The lowest plasmon is taken as the first energy at which ε₁ rises through zero with an ε₂ under 2, or under 5 if that zero is sharp. The strongest peak of energy loss can lie far higher. Over 8 eV ε₁ often grazes zero, so the plasmon can be many eV wide, and another zero could have counted. Its energy hasn't been tested against measurement."], "values": {"unscreened_plasma_energy_of_free_electrons_eV": 4.27, "least_unscreened_plasma_energy_over_polarisations_eV": 3.17, "polarisation_of_plasmon_and_onset": "along b", "lowest_plasmon_eV": 14.04, "interband_onset_eV": null, "reflectance_percent": {"450 nm": 47, "550 nm": 53, "633 nm": 56, "650 nm": 56}, "permittivity_at_633_nm": {"ε1": 1.8, "ε2": 25}, "dip_in_reflectance": {"wavelength_nm": 460, "reflectance_percent": 47}, "interband_ε2": {"0.5 eV": 42, "0.75 eV": 35, "1 eV": 31, "1.25 eV": 28, "1.5 eV": 27, "2 eV": 24, "3 eV": 19, "5 eV": 14}, "colour_CIELAB": {"L*": 78, "a*": 1, "b*": 5, "C*": 6}, "sunlight_absorbed_by_an_opaque_piece_percent": 42, "daylight_through_a_10_nm_film_percent": 21, "width_of_hyperbolic_range_eV": 0.0, "absorption_of_a_small_sphere_in_water_um2_per_um3": {"400 to 700 nm": 12, "700 to 1350 nm": 4.6}, "mean_interband_ε2_from_800_to_2500_nm": 32}, "structure": {"cell": {"a": 4.337, "b": 7.201, "c": 13.092}, "sites": [["Zr", "2a", 0, 0, 0], ["Zr", "4i", 0, 0, 0.34], ["Zr", "4j", 0.5, 0, 0.1638], ["Ir", "4h", 0, 0.2434, 0.5], ["Ir", "8l", 0, 0.257, 0.1669], ["Zn", "2d", 0.5, 0, 0.5]], "relaxed_in": "r²SCAN", "starting_structure": "a calculated one from the Alexandria database"}, "ground_state": {"method": "r²SCAN", "program": "dft", "energy_above_hull_meV_per_atom": 79, "magnetic_order": "none"}, "notes_on_the_results": {"notes": ["The free electrons' plasma energy is 4.27 eV (3.2 along a, 5.9 along b and 3.2 along c). The plasmon is given for light polarised along b, where the crystal conducts best. That polarisation's ε₁ first rises through zero at 1.57 eV, but with an ε₂ of 15 that is too damped to count as a plasmon. The lowest zero that is sharp, or has little loss, is the plasmon at 14.04 eV.", "For light polarised along b, the ε₂ of the transitions between bands is already over 1 at 0.3 eV, the lowest energy that is looked at, so no onset is given. A clear window, in which it stays under 1 just above the plasmon, is looked for only where the plasmon lies under 5 eV.", "At 633 nm, depending on the polarisation, it reflects 58% along a, 54% along b and 57% along c, a contrast of 4 points.", "The absorption of a small sphere of it in water has no strong, clear peak between 0.5 and 5 eV, but rises to 40 μm² per μm³ by 5 eV. The sphere's plasmon needs ε₁ near −3.5 and a small ε₂.", "From 0.53 eV to 1.57 eV, ε₁ is negative for one polarisation and positive for another, and that is the widest of several such stretches. But to count as hyperbolic it has to be larger in size than ε₂ in both, and no such range is 0.05 eV wide. Within that stretch it comes nearest at 1.00 eV, where ε is 17 + 36i along a, −24 + 26i along b and 9.5 + 36i along c."]}, "run_times": {"this_property": ["r²SCAN single point with independent-particle optics (12 atoms, 300 k-points, 150-point k-mesh for the optics, 205 bands, k·p interpolation between the k-points): 4.3 min on 4 vCPUs (Intel Xeon)."]}}